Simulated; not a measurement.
{"formula": "CsK2Mn3(P2O7)2Cl", "space_group": "P2/c", "property": "refractive index and optical absorption", "method": {"name": "r²SCAN+U by independent particles, moved to HSE06's gap, without excitons, local fields, phonons or spin–orbit coupling", "program": "dft", "known_error": "We have no test on magnets, and in our tests on 54 other crystals with direct gaps over 1.2 eV, it missed the refractive index measured below the gap by 3% on average."}, "notes": ["In a magnet one shift for all transitions is crude, and those within an ion's own shell, which colour many such crystals, are missing.", "The onsets share the error of HSE06's gap. We have no test on such salts of divalent manganese, and in our tests on ten ionic halides without moments, to which it gave 4 to 6 eV, HSE06 was 1.1 to 2.6 eV narrower than the measured band gap.", "The remaining notes are on the crystal's structure and ground state.", "In our tests on oxides of divalent Mn or Ni, the gap in r²SCAN with a U was mostly too narrow, by up to 1.8 eV.", "r²SCAN+U can choose the wrong magnetic order, or give one to a crystal that really has none."], "values": {"refractive_index_at_long_wavelengths": 1.62, "electronic_permittivity": 2.62, "refractive_index_at_589_nm": 1.63, "refractive_index_at_589_nm_by_polarisation": {"nearly perpendicular to the bc plane": 1.62, "at 10° from c": 1.63, "along b": 1.65}, "birefringence_at_long_wavelengths": 0.027, "birefringence_at_589_nm": 0.03, "abbe_number": 63, "onset_of_direct_absorption_at_1_per_μm_eV": 6.18, "onset_above_band_gap_eV": 1.06, "onset_of_direct_absorption_at_10_per_μm_eV": 7.08, "direct_absorption_at_589_nm_per_μm": 0, "efficiency_of_an_ideal_solar_cell_0.5_μm_thick_by_direct_absorption_percent": 0.0}, "structure": {"cell": {"a": 7.619, "b": 5.386, "c": 18.998, "beta": 100.96}, "sites": [["Cs", "2e", 0, 0.2037, 0.25], ["K", "4g", 0.4152, 0.223, 0.0849], ["Mn", "2f", 0.5, 0.7171, 0.25], ["Mn", "4g", 0.1085, 0.2127, 0.4603], ["P", "4g", 0.0947, 0.3104, 0.6267], ["P", "4g", 0.2905, 0.2822, 0.9014], ["O", "4g", 0.0907, 0.118, 0.5661], ["O", "4g", 0.0958, 0.2806, 0.8474], ["O", "4g", 0.0984, 0.426, 0.0979], ["O", "4g", 0.2291, 0.2568, 0.6932], ["O", "4g", 0.29, 0.4977, 0.4515], ["O", "4g", 0.3003, 0.0368, 0.9419], ["O", "4g", 0.427, 0.3017, 0.854], ["Cl", "2f", 0.5, 0.2193, 0.25]], "relaxed_in": "r²SCAN+U (U = 1.7 eV on Mn)", "starting_structure": "a measured one from the Crystallography Open Database"}, "ground_state": {"method": "r²SCAN+U", "program": "dft", "energy_above_hull_meV_per_atom": 0, "magnetic_order": "antiferromagnetic"}, "notes_on_the_results": {"notes": ["Every transition is moved up by 1.02 eV, which makes the least direct gap 5.14 eV, as in HSE06. That is also its band gap, to within 0.02 eV.", "The transition across r²SCAN+U's least direct gap is forbidden or nearly so: its Kane energy 2|p|²/m is under 0.01 eV. The first transition at that point whose mean Kane energy is 1 eV or more lies 2.10 eV higher.", "Direct absorption that is under 1 per μm, but can still matter in a thick piece, begins at the least direct gap of 5.14 eV.", "Some polarisation reaches 1 per μm at 6.13 eV, and at 6.28 eV all of them do, a spread of 0.15 eV. The first polarisation lies at 9° from c and the last nearly perpendicular to the bc plane, 87° apart.", "Up to 12 eV, the mean ε₂, smoothed by 0.1 eV, has a peak of 0.78 at 7.2 eV."]}, "run_times": {"this_property": ["HSE06 single point (100 atoms, 4 k-points, spin-polarised): 97 s on 32 vCPUs (AMD EPYC).", "r²SCAN+U single point with independent-particle optics (100 atoms, 30 k-points, 741 bands, k·p interpolation between the k-points, spin-polarised): 9.8 min on 16 vCPUs (AMD EPYC).", "r²SCAN+U single point with independent-particle optics (100 atoms, 30 k-points, 1 k-point for the optics, 237 empty bands, spin-polarised): 7.0 min on 16 vCPUs (AMD EPYC).", "Together these used 5.3 vCPU-hours."]}}